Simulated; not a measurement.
{"formula": "Y2Fe2Al", "space_group": "P4/mbm", "property": "Bader charges", "method": {"name": "r²SCAN, with Bader's analysis of the density", "program": "our DFT code", "known_error": "In our tests on over 100 crystals, our DFT code's and VASP's mean charges of an element differed by 0.01 e in the median, and by about 0.3 e at most, in perchlorates, where our DFT code's match a calculation with all the electrons."}, "notes": ["A Bader charge is not an oxidation state: in a salt it's usually smaller, and in an alloy it also counts how the atoms share the space.", "Our own script averages the atoms' charges, and gives any maximum of the density on a bond between two like atoms of a non-metal or metalloid to those atoms.", "Electrons between the atoms, as in an electride, count as an atom's unless the density has a maximum there.", "The remaining notes are on the crystal's structure and ground state.", "r²SCAN puts the magnetic metals Cr, Fe and Co too low in energy beside many of their compounds, so one that has been made can seem unstable, most of all where that element is among its competing phases.", "r²SCAN can give a metal moments that are too large, or that the real one lacks, and can choose the wrong order."], "structure": {"cell": {"a": 6.967, "c": 4.153}, "sites": [["Y", "4g", 0.1792, 0.6792, 0], ["Fe", "4h", 0.3832, 0.8832, 0.5], ["Al", "2b", 0, 0, 0.5]], "relaxed_in": "r²SCAN", "starting_structure": "a calculated one from the Alexandria database"}, "values": {"mean_charges_e": {"Y": 1.44, "Fe": -1.18, "Al": -0.52}, "mean_basin_volumes_Å3": {"Y": 16.5, "Fe": 22.0, "Al": 23.7}}, "ground_state": {"method": "r²SCAN", "program": "our DFT code", "energy_above_hull_meV_per_atom": 135, "magnetic_order": "ferromagnetic"}, "run_times": {"this_property": ["Our DFT code, r²SCAN single point with Bader charges (10 atoms, 400 k-points, spin-polarised): 2.1 min on 4 vCPUs (Intel Xeon)."]}}